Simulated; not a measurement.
{"material": "amorphous B₀.₅Ti₀.₅O₁.₀₇N₀.₄₆ on SiGe₃", "family": "amorphous insulators on silicon, germanium and other cubic channels", "design": {"channel": "SiGe3", "host": "B", "guest": "Ti", "share": 0.5, "nitrogen": 0.3}, "what": "one cell of amorphous B₀.₅Ti₀.₅O₁.₀₇N₀.₄₆", "formula": "Ti24B24N22O51", "method": "Quenched from the melt with the learned potential PET-MAD, which also gave the vibrations, and relaxed with its cell in r²SCAN (our DFT code). The gap with vibrations is from one snapshot, so its difference from the gap at rest is noisy. A gap is at Γ. It passes over one filled level for every 20 anions, and up to as many empty ones that are spread over fewer than ten atoms. The optical permittivity is from r²SCAN in VASP.", "check_against_measurements": {"summary": "This method failed its check, against internal photoemission from one group on 12 channels and photoemission from seven groups on silicon. Between channels, a change in the insulator's conduction edge over the channel's valence edge was 0.68 eV off (root mean square), where 0.5 was allowed and predicting no change gives 0.70. A change of insulator was 0.69 eV off for electrons, against 0.64, and 0.87 for holes, against 0.92. Without silica, both were about twice as far off as predicting no change. Against internal photoemission, the conduction edges of insulators other than silica lay 0.5 eV too low on silicon, on average, and 0.5 eV too high on germanium. Barriers for holes were 0.7 eV too high on average, and Al₂O₃'s and HfO₂'s on silicon 0.9 to 2.3 eV too high. Nine of the alloy channels weren't compared, SiGe among them. The channel's gap, which the barrier for electrons subtracts, is unchecked, as are the density, the permittivity and the bonds.", "properties": {}}, "caveats": ["By our own rule, a cell is partly crystallised if its cations' strongest Bragg peak is over half a perfect crystal's. Glassy ones have 0.15 to 0.4 of it, and some lie between.", "The hybrid's gaps of these glasses can miss those of real films by about 2 eV either way. Silica's is 9.9 eV against a measured 8.9 (Afanas'ev and Stesmans, 2000)."], "quench_ps": 14.7, "partly_crystallised": false, "density_g_cm3": 2.739, "optical_permittivity_zz": 4.522, "gap_ev": {"r2scan": 2.603, "hse06": 3.586, "dielectric_dependent_pbe0": 4.101, "dielectric_dependent_pbe0_with_vibrations": 4.077}, "cations": {"B": {"anions_around": 2.958, "median_bond_angstrom": 1.397}, "Ti": {"anions_around": 5.25, "median_bond_angstrom": 1.94}}, "largest_force_left_ev_angstrom": 0.029, "structure_from_learned_potential": {"lattice_angstrom": [[11.546, 0.0, 0.0], [0.0, 11.546, 0.0], [0.0, 0.0, 11.546]], "sites_fractional": [["O", 0.2884, 0.16, 0.2013], ["B", 0.9002, 0.9413, 0.9004], ["Ti", 0.1892, 0.8827, 0.5881], ["B", 0.4544, 0.6899, 0.3627], ["Ti", 0.1602, 0.8504, 0.0731], ["O", 0.9459, 0.4324, 0.5208], ["O", 0.8782, 0.1779, 0.1301], ["O", 0.6459, 0.6533, 0.1853], ["O", 0.4441, 0.7973, 0.4108], ["Ti", 0.6846, 0.2817, 0.7333], ["N", 0.0182, 0.4179, 0.3247], ["Ti", 0.0354, 0.3897, 0.9505], ["O", 0.156, 0.0386, 0.0902], ["N", 0.657, 0.21, 0.2101], ["Ti", 0.7684, 0.7607, 0.1571], ["B", 0.5956, 0.2132, 0.5131], ["O", 0.854, 0.8549, 0.8363], ["B", 0.253, 0.1087, 0.103], ["N", 0.7144, 0.2081, 0.8709], ["Ti", 0.0799, 0.5475, 0.4043], ["N", 0.5459, 0.608, 0.3705], ["N", 0.198, 0.8071, 0.7391], ["N", 0.5864, 0.9306, 0.4995], ["O", 0.4855, 0.1941, 0.0769], ["O", 0.7086, 0.7434, 0.0009], ["N", 0.8152, 0.7698, 0.3296], ["Ti", 0.6863, 0.3202, 0.3174], ["O", 0.4617, 0.5303, 0.9262], ["Ti", 0.7612, 0.0525, 0.2093], ["N", 0.9724, 0.6584, 0.4404], ["O", 0.4885, 0.086, 0.9002], ["O", 0.3098, 0.1234, 0.9985], ["Ti", 0.1976, 0.2495, 0.743], ["O", 0.9724, 0.4417, 0.7895], ["O", 0.0699, 0.8676, 0.2536], ["O", 0.8291, 0.0304, 0.9266], ["N", 0.9091, 0.6826, 0.1369], ["O", 0.7547, 0.4232, 0.7515], ["B", 0.2784, 0.0378, 0.4397], ["Ti", 0.9709, 0.7346, 0.2852], ["O", 0.2426, 0.963, 0.3518], ["O", 0.3908, 0.8019, 0.8204], ["Ti", 0.7153, 0.9554, 0.6125], ["B", 0.701, 0.7224, 0.8859], ["B", 0.2506, 0.5233, 0.6179], ["Ti", 0.8611, 0.1909, 0.9746], ["B", 0.0717, 0.802, 0.7352], ["B", 0.432, 0.1354, 0.9889], ["Ti", 0.0371, 0.02, 0.3297], ["O", 0.2349, 0.8868, 0.932], ["O", 0.6524, 0.0711, 0.0628], ["O", 0.6892, 0.5158, 0.9711], ["O", 0.0702, 0.2764, 0.6544], ["B", 0.2243, 0.1647, 0.3016], ["O", 0.0563, 0.3392, 0.0999], ["N", 0.8525, 0.2954, 0.3747], ["Ti", 0.9336, 0.3596, 0.6627], ["B", 0.8888, 0.7431, 0.8112], ["O", 0.2742, 0.5711, 0.1328], ["O", 0.3619, 0.664, 0.2918], ["N", 0.0292, 0.8779, 0.6488], ["N", 0.0997, 0.1721, 0.296], ["B", 0.995, 0.6386, 0.0583], ["B", 0.6307, 0.5962, 0.4499], ["O", 0.5812, 0.3029, 0.44], ["B", 0.1761, 0.6323, 0.1596], ["B", 0.9328, 0.3838, 0.4104], ["N", 0.6737, 0.1159, 0.4733], ["O", 0.0592, 0.9897, 0.4885], ["O", 0.6634, 0.4642, 0.2674], ["O", 0.2092, 0.7717, 0.4778], ["Ti", 0.2321, 0.799, 0.3218], ["O", 0.5095, 0.3289, 0.7896], ["Ti", 0.8232, 0.7112, 0.4773], ["O", 0.3464, 0.27, 0.6799], ["B", 0.6267, 0.0098, 0.4145], ["B", 0.3744, 0.5842, 0.1948], ["N", 0.7954, 0.6612, 0.8196], ["Ti", 0.6513, 0.0642, 0.8918], ["Ti", 0.8114, 0.4975, 0.883], ["O", 0.9772, 0.5462, 0.9846], ["O", 0.4777, 0.7423, 0.9992], ["B", 0.9768, 0.961, 0.5768], ["O", 0.5281, 0.7515, 0.5896], ["B", 0.4856, 0.768, 0.8839], ["B", 0.4641, 0.2664, 0.6938], ["O", 0.5511, 0.5476, 0.6985], ["B", 0.5201, 0.8295, 0.5013], ["N", 0.7168, 0.5911, 0.5234], ["B", 0.594, 0.1645, 0.1164], ["O", 0.2018, 0.5177, 0.5212], ["O", 0.7597, 0.7991, 0.6089], ["N", 0.8673, 0.0158, 0.5785], ["O", 0.8019, 0.9182, 0.1415], ["Ti", 0.6396, 0.6797, 0.6758], ["O", 0.1872, 0.0964, 0.7844], ["O", 0.6604, 0.9898, 0.7523], ["Ti", 0.124, 0.0578, 0.9217], ["O", 0.0149, 0.1724, 0.9228], ["O", 0.8155, 0.2479, 0.6292], ["O", 0.2946, 0.9995, 0.5494], ["N", 0.1113, 0.6917, 0.0669], ["Ti", 0.8326, 0.1438, 0.4746], ["N", 0.885, 0.0595, 0.3337], ["O", 0.2819, 0.1524, 0.4068], ["N", 0.1367, 0.6456, 0.2788], ["B", 0.586, 0.5589, 0.2482], ["O", 0.2999, 0.5236, 0.7149], ["O", 0.0155, 0.938, 0.9331], ["B", 0.2759, 0.8287, 0.8338], ["O", 0.0032, 0.7208, 0.7901], ["O", 0.6432, 0.9889, 0.3016], ["O", 0.1703, 0.3407, 0.8679], ["Ti", 0.5627, 0.6098, 0.0386], ["O", 0.2777, 0.8281, 0.1634], ["Ti", 0.9889, 0.2759, 0.2329], ["Ti", 0.4476, 0.4805, 0.7886], ["N", 0.596, 0.7459, 0.824], ["O", 0.8743, 0.3508, 0.9587], ["N", 0.5575, 0.2177, 0.6301], ["N", 0.4827, 0.5378, 0.1678]]}, "structure_after_r2scan": {"lattice_angstrom": [[11.347, 0.222, 0.016], [0.222, 11.718, -0.179], [0.016, -0.179, 11.552]], "sites_fractional": [["O", 0.2909, 0.1553, 0.2061], ["B", 0.904, 0.9368, 0.9115], ["Ti", 0.1901, 0.8848, 0.587], ["B", 0.4556, 0.6927, 0.3608], ["Ti", 0.1571, 0.8473, 0.0685], ["O", 0.9366, 0.4291, 0.5289], ["O", 0.8765, 0.1804, 0.1312], ["O", 0.6491, 0.6533, 0.1891], ["O", 0.4455, 0.801, 0.4073], ["Ti", 0.6816, 0.2824, 0.7298], ["N", 0.0145, 0.4161, 0.3317], ["Ti", 0.0383, 0.3854, 0.9607], ["O", 0.16, 0.0327, 0.0964], ["N", 0.6492, 0.2099, 0.2161], ["Ti", 0.7635, 0.7637, 0.1613], ["B", 0.5902, 0.2194, 0.5103], ["O", 0.8571, 0.846, 0.8558], ["B", 0.253, 0.1042, 0.1083], ["N", 0.7169, 0.2079, 0.8633], ["Ti", 0.0871, 0.5465, 0.3942], ["N", 0.547, 0.6083, 0.3701], ["N", 0.1992, 0.8096, 0.7345], ["N", 0.586, 0.9373, 0.4932], ["O", 0.4789, 0.1997, 0.0784], ["O", 0.7101, 0.7369, 0.0065], ["N", 0.8138, 0.7736, 0.3363], ["Ti", 0.6845, 0.3223, 0.3211], ["O", 0.4624, 0.5404, 0.923], ["Ti", 0.7605, 0.0526, 0.207], ["N", 0.9753, 0.6552, 0.4393], ["O", 0.4871, 0.0975, 0.8963], ["O", 0.3052, 0.1213, 0.0008], ["Ti", 0.1932, 0.2386, 0.7459], ["O", 0.9733, 0.4448, 0.7906], ["O", 0.0698, 0.8653, 0.2559], ["O", 0.8321, 0.0311, 0.9266], ["N", 0.9074, 0.6829, 0.142], ["O", 0.7592, 0.4185, 0.7474], ["B", 0.2804, 0.0348, 0.4411], ["Ti", 0.9723, 0.7364, 0.2869], ["O", 0.2438, 0.9626, 0.3502], ["O", 0.3935, 0.7934, 0.8182], ["Ti", 0.7129, 0.9504, 0.6112], ["B", 0.7078, 0.7202, 0.8891], ["B", 0.2445, 0.5225, 0.6179], ["Ti", 0.8642, 0.1895, 0.9755], ["B", 0.0718, 0.8039, 0.7299], ["B", 0.4278, 0.1413, 0.9886], ["Ti", 0.0393, 0.0196, 0.3301], ["O", 0.2378, 0.887, 0.9294], ["O", 0.6549, 0.0805, 0.0595], ["O", 0.6934, 0.516, 0.9686], ["O", 0.0629, 0.2655, 0.66], ["B", 0.2263, 0.1608, 0.3069], ["O", 0.0561, 0.3354, 0.1057], ["N", 0.8521, 0.2944, 0.3764], ["Ti", 0.9263, 0.3595, 0.6667], ["B", 0.8947, 0.7384, 0.8148], ["O", 0.279, 0.5743, 0.1246], ["O", 0.3627, 0.6674, 0.2882], ["N", 0.0264, 0.8822, 0.6487], ["N", 0.0995, 0.17, 0.3016], ["B", 0.9929, 0.6382, 0.0592], ["B", 0.6327, 0.5968, 0.4497], ["O", 0.5802, 0.315, 0.447], ["B", 0.1763, 0.6335, 0.1525], ["B", 0.9289, 0.3833, 0.4166], ["N", 0.6657, 0.1229, 0.4581], ["O", 0.0567, 0.9886, 0.4886], ["O", 0.6691, 0.4627, 0.2666], ["O", 0.2063, 0.7759, 0.4707], ["Ti", 0.2329, 0.8017, 0.318], ["O", 0.5068, 0.3391, 0.7812], ["Ti", 0.8254, 0.7118, 0.4804], ["O", 0.3402, 0.265, 0.6822], ["B", 0.6236, 0.0127, 0.407], ["B", 0.3783, 0.5869, 0.1889], ["N", 0.8038, 0.6574, 0.8228], ["Ti", 0.6528, 0.0692, 0.8884], ["Ti", 0.8193, 0.4971, 0.8773], ["O", 0.9778, 0.5424, 0.9905], ["O", 0.4798, 0.7457, 0.0017], ["B", 0.9725, 0.9614, 0.575], ["O", 0.5261, 0.7694, 0.5909], ["B", 0.4888, 0.7675, 0.8869], ["B", 0.4595, 0.2676, 0.692], ["O", 0.5442, 0.5599, 0.6939], ["B", 0.5192, 0.8392, 0.4977], ["N", 0.7182, 0.5956, 0.5255], ["B", 0.5898, 0.1701, 0.1178], ["O", 0.2024, 0.5167, 0.5179], ["O", 0.7625, 0.7983, 0.6159], ["N", 0.8585, 0.0139, 0.5725], ["O", 0.8037, 0.9166, 0.1383], ["Ti", 0.6334, 0.6872, 0.6731], ["O", 0.1923, 0.0871, 0.7855], ["O", 0.6603, 0.9856, 0.7535], ["Ti", 0.1354, 0.0486, 0.924], ["O", 0.0202, 0.161, 0.9297], ["O", 0.8115, 0.2442, 0.6222], ["O", 0.2963, 0.9954, 0.5492], ["N", 0.1084, 0.6924, 0.0622], ["Ti", 0.8245, 0.1462, 0.4747], ["N", 0.8849, 0.06, 0.3305], ["O", 0.285, 0.147, 0.4114], ["N", 0.1345, 0.6427, 0.2719], ["B", 0.59, 0.5582, 0.2471], ["O", 0.2894, 0.5232, 0.7173], ["O", 0.0206, 0.933, 0.9452], ["B", 0.2779, 0.8269, 0.8296], ["O", 0.008, 0.7191, 0.778], ["O", 0.6417, 0.9865, 0.2943], ["O", 0.1701, 0.3298, 0.8736], ["Ti", 0.569, 0.6128, 0.0371], ["O", 0.2761, 0.824, 0.1588], ["Ti", 0.9867, 0.2727, 0.2396], ["Ti", 0.4453, 0.491, 0.7853], ["N", 0.6021, 0.7479, 0.8281], ["O", 0.879, 0.346, 0.9543], ["N", 0.5537, 0.2146, 0.6274], ["N", 0.4897, 0.5392, 0.1644]]}, "run_times": ["r²SCAN and HSE06 on the channel's crystal in our DFT code (8 atoms): 227 s on 16 vCPUs (AMD EPYC).", "melt, quench and vibrations of the glass with PET-MAD, 6 runs (121 atoms): 1,497 to 3,290 s each on 4 vCPUs (AMD EPYC, Intel Xeon).", "r²SCAN relaxation of the glass in our DFT code, 6 runs (121 atoms): 333 to 640 s each on 16 vCPUs (AMD EPYC, Intel Xeon).", "levels of the glass in our DFT code, once with HSE06 and twice with dielectric-dependent PBE0, 6 runs (121 atoms): 340 to 1,457 s each on 16 vCPUs (AMD EPYC, Intel Xeon).", "melt and quench of the insulator on the channel with PET-MAD, 10 runs (248 atoms): 728 to 1,962 s each on 16 vCPUs (AMD EPYC, Intel Xeon).", "r²SCAN relaxation of the stack in our DFT code, 10 runs (248 atoms): 238 to 634 s each on 16 vCPUs (AMD EPYC, Intel Xeon)."]}